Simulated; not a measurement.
{"material": "amorphous Al₀.₇Er₀.₃O₁.₅ on GaAs", "family": "amorphous insulators on silicon, germanium and other cubic channels", "design": {"channel": "GaAs", "host": "Al", "guest": "Er", "share": 0.3, "nitrogen": 0}, "what": "one periodic stack of amorphous Al₀.₇Er₀.₃O₁.₅ and GaAs(001), with two interfaces", "formula": "Al42Er18Ga48As40O102", "method": "A stack is periodic, with two abrupt interfaces on GaAs(001), and has no native oxide, interlayer, hydrogen or fixed charge. Both of the channel's faces end in Ga. The insulator has just enough extra anions to take the electrons of the faces' cut bonds. The insulator was melted and quenched between the faces by the learned potential PET-MAD, with every mass set to 25 u, under restraints that keep the channel whole, its back bonds free of anions, the anions apart and the film unpolarised. Then r²SCAN relaxed it for up to about eight steps at one k-point, with the channel's inner planes held, and lined up the two sides by the potentials at their atoms. The insulator's edges are medians over 6 cells of the glass alone, which PET-MAD quenched and r²SCAN relaxed. They are from PBE0 with 1/ε∞ of exact exchange, in one snapshot of PET-MAD's zero-point and 300 K vibrations. The channel's edges are HSE06's at r²SCAN's lattice, with the valence edge raised as spin–orbit coupling raises r²SCAN's. The code is our DFT code, but for the channel's lattice and spin–orbit shift and the glass's ε∞, which are VASP's.", "check_against_measurements": {"summary": "This method failed its check, against internal photoemission from one group on 12 channels and photoemission from seven groups on silicon. Between channels, a change in the insulator's conduction edge over the channel's valence edge was 0.68 eV off (root mean square), where 0.5 was allowed and predicting no change gives 0.70. A change of insulator was 0.69 eV off for electrons, against 0.64, and 0.87 for holes, against 0.92. Without silica, both were about twice as far off as predicting no change. Against internal photoemission, the conduction edges of insulators other than silica lay 0.5 eV too low on silicon, on average, and 0.5 eV too high on germanium. Barriers for holes were 0.7 eV too high on average, and Al₂O₃'s and HfO₂'s on silicon 0.9 to 2.3 eV too high. Nine of the alloy channels weren't compared, SiGe among them. The channel's gap, which the barrier for electrons subtracts, is unchecked, as are the density, the permittivity and the bonds.", "properties": {}}, "known_limit": "Where our DFT code holds a lanthanide's 4f shell in the core, it uses pslibrary's PAW files with an added f projector. That projector was set by agreement with VASP, so a repeat in VASP isn't wholly independent.", "caveats": ["The potential feels no long-range field, and it sets where the ions near the interface end up, and so the interface's dipole. Melting eight pairs again in r²SCAN moved their mean barriers by up to 0.7 eV, and the standard errors leave that out.", "A stack has a gap if r²SCAN gives it over 0.3 eV at its one k-point. The others are averaged in, and the mean is unsound if they are the majority.", "The learned potential treated Er as Y. DFT has Er with its 4f shell in the core, so the edges leave out any 4f levels.", "By our own rule, a cell is partly crystallised if its cations' strongest Bragg peak is over half a perfect crystal's. Glassy ones have 0.15 to 0.4 of it, and some lie between.", "The hybrid's gaps of these glasses can miss those of real films by about 2 eV either way. Silica's is 9.9 eV against a measured 8.9 (Afanas'ev and Stesmans, 2000)."], "against_photoemission": "This very pair wasn't compared. In the check's Al₂O₃ on GaAs, the insulator's conduction edge over the channel's valence edge is 0.12 eV below one group's measured value, and the barrier for holes is 1.19 eV above what follows from that group's gap of the insulator. This design may miss by another amount.", "this_stack": {"electron_barrier_ev": 2.49, "hole_barrier_ev": 2.902, "r2scan_gap_at_one_k_point_ev": 1.745}, "mean_of_all_stacks": {"electron_barrier_ev": 2.06, "hole_barrier_ev": 3.333, "percent_with_a_gap": 100.0}, "partly_crystallised": false, "strongest_bragg_peak_of_the_cations": 0.148, "mean_atom_of_the_channel_faces": {"bonds_to_insulator_anions": 2.0, "bonds_to_insulator_cations": 0.188, "bonds_along_the_face": 0.0, "share_with_under_four_bonds": 0.062}, "largest_force_left_ev_angstrom": 0.044, "quench_ps": 13.8, "structure_from_learned_potential": {"lattice_angstrom": [[11.336, 0.0, 0.0], [0.0, 11.336, 0.0], [0.0, 0.0, 32.956]], "sites_fractional": [["Ga", 0.9795, 0.0044, 0.4285], ["Ga", 0.2804, 0.2891, 0.4347], ["Ga", 0.0299, 0.5206, 0.436], ["Ga", 0.2355, 0.7462, 0.4301], ["Ga", 0.5204, 0.0165, 0.4223], ["Ga", 0.6842, 0.2437, 0.452], ["Ga", 0.5011, 0.5062, 0.4236], ["Ga", 0.7851, 0.7921, 0.4166], ["As", 0.1314, 0.382, 0.3905], ["As", 0.3786, 0.1435, 0.3888], ["As", 0.1229, 0.8845, 0.3893], ["As", 0.3719, 0.6348, 0.3866], ["As", 0.6323, 0.3698, 0.3903], ["As", 0.8636, 0.1431, 0.3892], ["As", 0.6317, 0.883, 0.3799], ["As", 0.8875, 0.6244, 0.39], ["Ga", 0.9999, 0.2484, 0.346], ["Ga", 0.2539, 0.0077, 0.3462], ["Ga", 0.0049, 0.7551, 0.3442], ["Ga", 0.2517, 0.5025, 0.3442], ["Ga", 0.5046, 0.2548, 0.3439], ["Ga", 0.7638, 0.0132, 0.3423], ["Ga", 0.5009, 0.7524, 0.3429], ["Ga", 0.7553, 0.5004, 0.3457], ["As", 0.125, 0.125, 0.301], ["As", 0.375, 0.375, 0.301], ["As", 0.125, 0.625, 0.301], ["As", 0.375, 0.875, 0.301], ["As", 0.625, 0.125, 0.301], ["As", 0.875, 0.375, 0.301], ["As", 0.625, 0.625, 0.301], ["As", 0.875, 0.875, 0.301], ["Ga", 0.0, 0.0, 0.258], ["Ga", 0.25, 0.25, 0.258], ["Ga", 0.0, 0.5, 0.258], ["Ga", 0.25, 0.75, 0.258], ["Ga", 0.5, 0.0, 0.258], ["Ga", 0.75, 0.25, 0.258], ["Ga", 0.5, 0.5, 0.258], ["Ga", 0.75, 0.75, 0.258], ["As", 0.125, 0.375, 0.215], ["As", 0.375, 0.125, 0.215], ["As", 0.125, 0.875, 0.215], ["As", 0.375, 0.625, 0.215], ["As", 0.625, 0.375, 0.215], ["As", 0.875, 0.125, 0.215], ["As", 0.625, 0.875, 0.215], ["As", 0.875, 0.625, 0.215], ["Ga", 0.0, 0.25, 0.172], ["Ga", 0.25, 0.0, 0.172], ["Ga", 0.0, 0.75, 0.172], ["Ga", 0.25, 0.5, 0.172], ["Ga", 0.5, 0.25, 0.172], ["Ga", 0.75, 0.0, 0.172], ["Ga", 0.5, 0.75, 0.172], ["Ga", 0.75, 0.5, 0.172], ["As", 0.125, 0.125, 0.129], ["As", 0.375, 0.375, 0.129], ["As", 0.125, 0.625, 0.129], ["As", 0.375, 0.875, 0.129], ["As", 0.625, 0.125, 0.129], ["As", 0.875, 0.375, 0.129], ["As", 0.625, 0.625, 0.129], ["As", 0.875, 0.875, 0.129], ["Ga", 0.0023, 0.9951, 0.084], ["Ga", 0.2509, 0.2516, 0.0864], ["Ga", 0.999, 0.501, 0.0858], ["Ga", 0.2533, 0.7513, 0.0847], ["Ga", 0.5, 0.9985, 0.0861], ["Ga", 0.7501, 0.2492, 0.086], ["Ga", 0.4973, 0.4999, 0.0841], ["Ga", 0.7571, 0.7461, 0.0873], ["As", 0.1308, 0.3814, 0.0422], ["As", 0.3774, 0.1305, 0.044], ["As", 0.1363, 0.8763, 0.0382], ["As", 0.3796, 0.6333, 0.0396], ["As", 0.6249, 0.3698, 0.0411], ["As", 0.8711, 0.1213, 0.0423], ["As", 0.6332, 0.8714, 0.0468], ["As", 0.8875, 0.6332, 0.0417], ["Ga", 0.0197, 0.2326, 0.0064], ["Ga", 0.2515, 0.0215, 0.9971], ["Ga", 0.0341, 0.7391, 0.9935], ["Ga", 0.234, 0.5272, 0.9984], ["Ga", 0.5107, 0.2346, 0.9967], ["Ga", 0.7353, 0.0032, 0.9995], ["Ga", 0.5347, 0.7411, 0.999], ["Ga", 0.7397, 0.5194, 0.0063], ["O", 0.2842, 0.6874, 0.8051], ["Er", 0.7726, 0.4552, 0.5011], ["O", 0.0102, 0.7593, 0.5209], ["O", 0.0994, 0.4521, 0.5592], ["Al", 0.7304, 0.2543, 0.6849], ["Al", 0.8323, 0.7855, 0.648], ["O", 0.7772, 0.9337, 0.9532], ["O", 0.2463, 0.49, 0.7059], ["Al", 0.6566, 0.249, 0.7815], ["Er", 0.5777, 0.2013, 0.5616], ["O", 0.1344, 0.6298, 0.4583], ["O", 0.3488, 0.001, 0.9501], ["O", 0.0067, 0.224, 0.8446], ["O", 0.4384, 0.2798, 0.9493], ["Er", 0.8002, 0.0318, 0.4968], ["O", 0.8735, 0.7611, 0.5954], ["O", 0.3916, 0.3994, 0.7797], ["Er", 0.4952, 0.4251, 0.8354], ["O", 0.9716, 0.26, 0.9523], ["O", 0.7357, 0.24, 0.5919], ["O", 0.0153, 0.017, 0.9111], ["O", 0.6387, 0.0266, 0.5402], ["Al", 0.3364, 0.2887, 0.5947], ["Al", 0.334, 0.8904, 0.9018], ["Al", 0.5624, 0.8963, 0.5501], ["O", 0.9682, 0.452, 0.6352], ["Al", 0.9752, 0.4105, 0.5856], ["O", 0.2129, 0.2319, 0.4832], ["Al", 0.904, 0.0475, 0.6921], ["O", 0.0468, 0.618, 0.7403], ["O", 0.708, 0.625, 0.5283], ["Al", 0.126, 0.2048, 0.6074], ["O", 0.5114, 0.6317, 0.8114], ["Er", 0.1077, 0.0573, 0.846], ["Er", 0.37, 0.2181, 0.7619], ["O", 0.6198, 0.6112, 0.9797], ["Er", 0.6395, 0.844, 0.8932], ["O", 0.4493, 0.818, 0.8718], ["O", 0.8495, 0.1661, 0.6662], ["O", 0.9209, 0.8093, 0.8742], ["O", 0.6489, 0.3999, 0.7955], ["O", 0.3638, 0.0247, 0.5142], ["O", 0.791, 0.9871, 0.8808], ["Al", 0.0688, 0.1442, 0.9328], ["O", 0.7475, 0.2677, 0.9121], ["Al", 0.1038, 0.1447, 0.7482], ["O", 0.8126, 0.2356, 0.4903], ["O", 0.4714, 0.5385, 0.525], ["O", 0.7837, 0.477, 0.9528], ["O", 0.6137, 0.1368, 0.683], ["O", 0.3034, 0.5085, 0.9473], ["O", 0.5902, 0.0887, 0.9852], ["O", 0.1729, 0.1966, 0.8985], ["Al", 0.4581, 0.1535, 0.6692], ["O", 0.4068, 0.2765, 0.5347], ["O", 0.1497, 0.4651, 0.8132], ["Al", 0.9051, 0.2546, 0.806], ["O", 0.1156, 0.6004, 0.8817], ["O", 0.9481, 0.969, 0.8083], ["Er", 0.8717, 0.1164, 0.6016], ["Al", 0.9696, 0.8441, 0.5615], ["O", 0.5779, 0.4088, 0.5819], ["O", 0.4016, 0.2768, 0.6963], ["O", 0.9827, 0.2267, 0.7612], ["O", 0.4503, 0.1981, 0.6159], ["O", 0.7368, 0.3843, 0.656], ["O", 0.5082, 0.804, 0.5091], ["Al", 0.2063, 0.5378, 0.5818], ["Al", 0.3345, 0.8848, 0.6901], ["O", 0.6088, 0.3349, 0.4962], ["O", 0.7221, 0.6655, 0.9017], ["Al", 0.6357, 0.0418, 0.7285], ["O", 0.2549, 0.7811, 0.9243], ["O", 0.9496, 0.4401, 0.8971], ["O", 0.5405, 0.4793, 0.9067], ["O", 0.3019, 0.7554, 0.7195], ["Al", 0.4037, 0.7004, 0.8415], ["Al", 0.4719, 0.5208, 0.5798], ["O", 0.5137, 0.2276, 0.8435], ["O", 0.254, 0.8019, 0.484], ["O", 0.5385, 0.0339, 0.9034], ["Al", 0.9021, 0.9121, 0.9196], ["O", 0.3363, 0.3583, 0.8792], ["Er", 0.1599, 0.6596, 0.6891], ["Al", 0.2041, 0.5919, 0.8366], ["Al", 0.5663, 0.6535, 0.5051], ["Er", 0.0144, 0.2592, 0.5006], ["O", 0.2007, 0.6276, 0.6253], ["O", 0.4523, 0.8918, 0.5875], ["O", 0.7764, 0.5989, 0.7662], ["O", 0.5965, 0.8929, 0.7328], ["O", 0.3799, 0.0345, 0.6928], ["O", 0.7483, 0.5657, 0.6154], ["O", 0.4534, 0.8187, 0.6622], ["Al", 0.5426, 0.7874, 0.6176], ["O", 0.877, 0.4758, 0.7165], ["O", 0.2229, 0.2958, 0.6362], ["O", 0.4162, 0.9056, 0.4385], ["Al", 0.8603, 0.3534, 0.9277], ["Al", 0.5697, 0.7855, 0.6962], ["Er", 0.3836, 0.5915, 0.7523], ["O", 0.8913, 0.9797, 0.5542], ["O", 0.2804, 0.0, 0.8693], ["Al", 0.3002, 0.1613, 0.5211], ["Er", 0.2829, 0.7841, 0.5976], ["O", 0.202, 0.8699, 0.6599], ["O", 0.2333, 0.1851, 0.5694], ["O", 0.9552, 0.7818, 0.9487], ["Al", 0.2318, 0.6325, 0.9186], ["O", 0.8547, 0.8985, 0.4499], ["O", 0.331, 0.5954, 0.8726], ["Er", 0.1109, 0.3686, 0.8704], ["O", 0.2333, 0.6579, 0.5479], ["Al", 0.777, 0.4421, 0.762], ["O", 0.0249, 0.0178, 0.7256], ["Al", 0.3808, 0.8913, 0.4884], ["Er", 0.3753, 0.1663, 0.8898], ["Al", 0.6556, 0.5548, 0.9296], ["O", 0.7314, 0.2975, 0.7359], ["O", 0.8376, 0.4266, 0.5608], ["O", 0.2055, 0.1142, 0.7873], ["O", 0.1255, 0.6198, 0.97], ["O", 0.6007, 0.5859, 0.4587], ["Al", 0.1452, 0.7051, 0.5071], ["O", 0.3367, 0.4456, 0.5881], ["Er", 0.0543, 0.4254, 0.7545], ["Al", 0.7221, 0.4061, 0.6021], ["O", 0.0983, 0.8741, 0.5901], ["Al", 0.2623, 0.343, 0.6872], ["O", 0.5293, 0.8414, 0.955], ["O", 0.6323, 0.0905, 0.4556], ["O", 0.4668, 0.6569, 0.6025], ["Al", 0.8481, 0.507, 0.6628], ["O", 0.7968, 0.0244, 0.731], ["O", 0.9527, 0.4338, 0.475], ["O", 0.7664, 0.187, 0.813], ["Al", 0.845, 0.9005, 0.8405], ["O", 0.1813, 0.2619, 0.7237], ["O", 0.993, 0.082, 0.4777], ["O", 0.7064, 0.8449, 0.8278], ["O", 0.8839, 0.667, 0.6773], ["O", 0.9211, 0.9219, 0.6561], ["Al", 0.9121, 0.9406, 0.758], ["O", 0.6508, 0.7946, 0.5772], ["O", 0.5597, 0.1388, 0.7626], ["O", 0.6748, 0.7941, 0.6554], ["Al", 0.4648, 0.3931, 0.5032], ["Al", 0.752, 0.6744, 0.5771], ["O", 0.8963, 0.407, 0.7957], ["O", 0.5461, 0.6616, 0.7256], ["Al", 0.4065, 0.4153, 0.9229], ["Er", 0.6804, 0.148, 0.8727], ["O", 0.3956, 0.3998, 0.4553], ["Al", 0.5067, 0.9948, 0.9533], ["Er", 0.6556, 0.7334, 0.7785], ["O", 0.868, 0.7989, 0.7485], ["O", 0.0629, 0.0896, 0.6339], ["Al", 0.079, 0.9376, 0.6378], ["Al", 0.8947, 0.648, 0.7334], ["O", 0.0002, 0.2492, 0.5775], ["Er", 0.926, 0.6369, 0.9035], ["O", 0.1295, 0.1233, 0.982]]}, "structure_after_r2scan": {"lattice_angstrom": [[11.336, 0.0, 0.0], [0.0, 11.336, 0.0], [0.0, 0.0, 32.956]], "sites_fractional": [["Ga", 0.9708, 0.0014, 0.4314], ["Ga", 0.2687, 0.2842, 0.4351], ["Ga", 0.0164, 0.5131, 0.4365], ["Ga", 0.2238, 0.7375, 0.4305], ["Ga", 0.5119, 0.009, 0.4236], ["Ga", 0.6746, 0.2358, 0.453], ["Ga", 0.4906, 0.4975, 0.4244], ["Ga", 0.777, 0.7905, 0.4183], ["As", 0.1244, 0.38, 0.3901], ["As", 0.373, 0.1399, 0.3897], ["As", 0.116, 0.8823, 0.3908], ["As", 0.3661, 0.6312, 0.3874], ["As", 0.6264, 0.3655, 0.3912], ["As", 0.8612, 0.1406, 0.3895], ["As", 0.6268, 0.8815, 0.3799], ["As", 0.8802, 0.6241, 0.3905], ["Ga", 0.9974, 0.246, 0.3461], ["Ga", 0.2503, 0.004, 0.3469], ["Ga", 0.0018, 0.7534, 0.3447], ["Ga", 0.2485, 0.4997, 0.3445], ["Ga", 0.5004, 0.2508, 0.3444], ["Ga", 0.7616, 0.011, 0.3427], ["Ga", 0.4974, 0.7489, 0.3434], ["Ga", 0.7509, 0.4975, 0.3464], ["As", 0.125, 0.125, 0.301], ["As", 0.375, 0.375, 0.301], ["As", 0.125, 0.625, 0.301], ["As", 0.375, 0.875, 0.301], ["As", 0.625, 0.125, 0.301], ["As", 0.875, 0.375, 0.301], ["As", 0.625, 0.625, 0.301], ["As", 0.875, 0.875, 0.301], ["Ga", 0.0, 0.0, 0.258], ["Ga", 0.25, 0.25, 0.258], ["Ga", 0.0, 0.5, 0.258], ["Ga", 0.25, 0.75, 0.258], ["Ga", 0.5, 0.0, 0.258], ["Ga", 0.75, 0.25, 0.258], ["Ga", 0.5, 0.5, 0.258], ["Ga", 0.75, 0.75, 0.258], ["As", 0.125, 0.375, 0.215], ["As", 0.375, 0.125, 0.215], ["As", 0.125, 0.875, 0.215], ["As", 0.375, 0.625, 0.215], ["As", 0.625, 0.375, 0.215], ["As", 0.875, 0.125, 0.215], ["As", 0.625, 0.875, 0.215], ["As", 0.875, 0.625, 0.215], ["Ga", 0.0, 0.25, 0.172], ["Ga", 0.25, 0.0, 0.172], ["Ga", 0.0, 0.75, 0.172], ["Ga", 0.25, 0.5, 0.172], ["Ga", 0.5, 0.25, 0.172], ["Ga", 0.75, 0.0, 0.172], ["Ga", 0.5, 0.75, 0.172], ["Ga", 0.75, 0.5, 0.172], ["As", 0.125, 0.125, 0.129], ["As", 0.375, 0.375, 0.129], ["As", 0.125, 0.625, 0.129], ["As", 0.375, 0.875, 0.129], ["As", 0.625, 0.125, 0.129], ["As", 0.875, 0.375, 0.129], ["As", 0.625, 0.625, 0.129], ["As", 0.875, 0.875, 0.129], ["Ga", 0.0017, 0.9953, 0.0838], ["Ga", 0.2508, 0.2505, 0.0859], ["Ga", 0.9999, 0.4989, 0.0853], ["Ga", 0.252, 0.7514, 0.084], ["Ga", 0.4995, 0.9978, 0.0859], ["Ga", 0.7498, 0.2501, 0.086], ["Ga", 0.4975, 0.4994, 0.0839], ["Ga", 0.7566, 0.7462, 0.0868], ["As", 0.1304, 0.3774, 0.041], ["As", 0.3744, 0.1257, 0.0431], ["As", 0.1303, 0.8723, 0.0371], ["As", 0.3799, 0.6325, 0.0391], ["As", 0.6204, 0.3652, 0.0404], ["As", 0.8707, 0.1236, 0.0427], ["As", 0.6315, 0.8713, 0.0462], ["As", 0.8843, 0.6289, 0.0411], ["Ga", 0.0196, 0.2286, 0.0044], ["Ga", 0.2479, 0.0154, 0.996], ["Ga", 0.0281, 0.7298, 0.9924], ["Ga", 0.2356, 0.5229, 0.9985], ["Ga", 0.5073, 0.227, 0.9951], ["Ga", 0.7349, 0.0065, 0.0005], ["Ga", 0.5358, 0.7391, 0.9978], ["Ga", 0.7361, 0.5142, 0.0058], ["O", 0.2703, 0.6704, 0.8043], ["Er", 0.7582, 0.4454, 0.5015], ["O", 0.994, 0.7529, 0.5205], ["O", 0.0773, 0.4405, 0.5591], ["Al", 0.7096, 0.2406, 0.6873], ["Al", 0.8131, 0.7716, 0.6487], ["O", 0.7993, 0.9388, 0.9583], ["O", 0.2394, 0.4808, 0.7051], ["Al", 0.6283, 0.2353, 0.7881], ["Er", 0.5578, 0.1869, 0.5635], ["O", 0.1218, 0.6223, 0.4584], ["O", 0.3451, 0.9912, 0.949], ["O", 0.9925, 0.2117, 0.8436], ["O", 0.4326, 0.2682, 0.9475], ["Er", 0.7878, 0.0277, 0.4989], ["O", 0.8543, 0.7477, 0.5959], ["O", 0.3788, 0.3903, 0.7801], ["Er", 0.4827, 0.4198, 0.8349], ["O", 0.9699, 0.2551, 0.9501], ["O", 0.7167, 0.2256, 0.5921], ["O", 0.0102, 0.0082, 0.9081], ["O", 0.6216, 0.0153, 0.5417], ["Al", 0.3185, 0.2769, 0.5947], ["Al", 0.3237, 0.8839, 0.9002], ["Al", 0.5444, 0.8844, 0.5511], ["O", 0.9448, 0.4342, 0.6355], ["Al", 0.9539, 0.3974, 0.5857], ["O", 0.1963, 0.2272, 0.4827], ["Al", 0.883, 0.0337, 0.6928], ["O", 0.0305, 0.5995, 0.7386], ["O", 0.6953, 0.6134, 0.5286], ["Al", 0.1078, 0.1921, 0.6071], ["O", 0.4993, 0.6212, 0.8107], ["Er", 0.0995, 0.0501, 0.8447], ["Er", 0.3524, 0.212, 0.761], ["O", 0.6164, 0.606, 0.9795], ["Er", 0.6236, 0.83, 0.8885], ["O", 0.4366, 0.8086, 0.8695], ["O", 0.8279, 0.1519, 0.6668], ["O", 0.9173, 0.7986, 0.8729], ["O", 0.635, 0.3907, 0.7977], ["O", 0.3484, 0.0174, 0.513], ["O", 0.7747, 0.967, 0.8822], ["Al", 0.0639, 0.1352, 0.9305], ["O", 0.7404, 0.2518, 0.9146], ["Al", 0.0874, 0.1342, 0.7473], ["O", 0.8021, 0.2279, 0.4911], ["O", 0.4583, 0.5276, 0.5261], ["O", 0.7771, 0.4697, 0.9523], ["O", 0.5933, 0.1223, 0.6843], ["O", 0.3002, 0.4998, 0.9468], ["O", 0.5873, 0.0827, 0.983], ["O", 0.1655, 0.1896, 0.8954], ["Al", 0.4382, 0.1383, 0.6697], ["O", 0.3931, 0.2646, 0.5344], ["O", 0.1317, 0.45, 0.8133], ["Al", 0.8882, 0.2387, 0.8054], ["O", 0.1054, 0.5865, 0.8821], ["O", 0.9353, 0.9604, 0.8085], ["Er", 0.8538, 0.106, 0.6026], ["Al", 0.9508, 0.833, 0.5621], ["O", 0.5558, 0.3924, 0.5833], ["O", 0.3817, 0.2623, 0.6965], ["O", 0.9649, 0.2129, 0.7605], ["O", 0.4308, 0.1836, 0.6162], ["O", 0.7143, 0.369, 0.6573], ["O", 0.4936, 0.7934, 0.5092], ["Al", 0.1854, 0.5262, 0.5816], ["Al", 0.3146, 0.8707, 0.6907], ["O", 0.598, 0.3264, 0.4966], ["O", 0.7138, 0.6607, 0.9009], ["Al", 0.6164, 0.0306, 0.7306], ["O", 0.2477, 0.7716, 0.9222], ["O", 0.9325, 0.4315, 0.8942], ["O", 0.5347, 0.4726, 0.9063], ["O", 0.2853, 0.7404, 0.7201], ["Al", 0.3896, 0.6889, 0.8402], ["Al", 0.4525, 0.5075, 0.5807], ["O", 0.5177, 0.2206, 0.8405], ["O", 0.2405, 0.7939, 0.4842], ["O", 0.5289, 0.0265, 0.9008], ["Al", 0.8989, 0.901, 0.9192], ["O", 0.337, 0.3463, 0.8778], ["Er", 0.1485, 0.6435, 0.6898], ["Al", 0.1924, 0.5747, 0.8366], ["Al", 0.5528, 0.643, 0.5061], ["Er", 0.9998, 0.255, 0.5025], ["O", 0.1798, 0.6139, 0.6258], ["O", 0.4306, 0.8757, 0.5874], ["O", 0.7598, 0.5843, 0.7658], ["O", 0.5789, 0.8805, 0.7341], ["O", 0.3584, 0.0205, 0.6928], ["O", 0.7277, 0.5499, 0.6156], ["O", 0.4345, 0.8065, 0.6631], ["Al", 0.5207, 0.7725, 0.6181], ["O", 0.8593, 0.4572, 0.717], ["O", 0.2046, 0.2832, 0.6362], ["O", 0.4069, 0.8974, 0.4384], ["Al", 0.8509, 0.3446, 0.9272], ["Al", 0.5516, 0.7751, 0.6968], ["Er", 0.3695, 0.5799, 0.7518], ["O", 0.8728, 0.9696, 0.5558], ["O", 0.2725, 0.9956, 0.8683], ["Al", 0.2835, 0.1532, 0.5202], ["Er", 0.2612, 0.7696, 0.599], ["O", 0.1829, 0.8537, 0.6604], ["O", 0.2146, 0.1767, 0.5685], ["O", 0.95, 0.7651, 0.9465], ["Al", 0.223, 0.6222, 0.9184], ["O", 0.8433, 0.8993, 0.4514], ["O", 0.3208, 0.5827, 0.8717], ["Er", 0.0895, 0.3563, 0.8692], ["O", 0.2136, 0.6485, 0.5487], ["Al", 0.758, 0.4254, 0.7626], ["O", 0.0073, 0.0063, 0.7252], ["Al", 0.368, 0.8827, 0.4882], ["Er", 0.37, 0.1588, 0.8874], ["Al", 0.6496, 0.5487, 0.9292], ["O", 0.707, 0.2807, 0.7388], ["O", 0.817, 0.412, 0.5606], ["O", 0.1912, 0.1069, 0.7862], ["O", 0.126, 0.6138, 0.9705], ["O", 0.5889, 0.5747, 0.46], ["Al", 0.1299, 0.6989, 0.5072], ["O", 0.3155, 0.4331, 0.5871], ["Er", 0.0324, 0.4107, 0.7549], ["Al", 0.7013, 0.3907, 0.6029], ["O", 0.0799, 0.8593, 0.5911], ["Al", 0.2449, 0.3328, 0.6869], ["O", 0.5346, 0.8363, 0.9527], ["O", 0.6247, 0.0824, 0.4567], ["O", 0.4434, 0.642, 0.6044], ["Al", 0.8267, 0.4907, 0.6638], ["O", 0.7785, 0.0103, 0.7324], ["O", 0.9376, 0.4248, 0.4748], ["O", 0.7508, 0.1718, 0.8146], ["Al", 0.8348, 0.8871, 0.8406], ["O", 0.1614, 0.257, 0.724], ["O", 0.9808, 0.078, 0.4806], ["O", 0.6979, 0.8292, 0.8262], ["O", 0.8597, 0.6507, 0.6778], ["O", 0.9021, 0.9079, 0.6569], ["Al", 0.8967, 0.9276, 0.7585], ["O", 0.6291, 0.7783, 0.5778], ["O", 0.5359, 0.1264, 0.7639], ["O", 0.6555, 0.7824, 0.6556], ["Al", 0.4539, 0.3825, 0.5041], ["Al", 0.733, 0.6602, 0.5782], ["O", 0.8804, 0.3912, 0.7954], ["O", 0.5299, 0.6502, 0.726], ["Al", 0.4017, 0.4055, 0.9219], ["Er", 0.6751, 0.1352, 0.8743], ["O", 0.3858, 0.3915, 0.4557], ["Al", 0.5038, 0.9883, 0.9514], ["Er", 0.6413, 0.7187, 0.7775], ["O", 0.8563, 0.7848, 0.7488], ["O", 0.0443, 0.0758, 0.633], ["Al", 0.0598, 0.9236, 0.6386], ["Al", 0.8782, 0.6333, 0.7332], ["O", 0.9805, 0.2363, 0.5775], ["Er", 0.9158, 0.6289, 0.9012], ["O", 0.1259, 0.1166, 0.9799]]}, "definitions": "The barrier for holes is the channel's valence edge less the insulator's, and that for electrons is the insulator's conduction edge less the channel's. By our own rule, the glass's valence edge passes over one filled level for every 20 anions, which in oxides usually puts it 0.2 to 0.7 eV under the highest, and with nitrogen can put it further. Its conduction edge passes over up to as many empty levels that are spread over fewer than ten atoms.", "run_times": ["r²SCAN and HSE06 on the channel's crystal in our DFT code (8 atoms): 46 s on 16 vCPUs (Intel Xeon).", "melt, quench and vibrations of the glass with PET-MAD, 6 runs (115 atoms): 2,223 to 2,359 s each on 4 vCPUs (AMD EPYC).", "r²SCAN relaxation of the glass in our DFT code, 6 runs (115 atoms): 125 to 364 s each on 16 vCPUs (AMD EPYC, Intel Xeon).", "levels of the glass in our DFT code, once with HSE06 and twice with dielectric-dependent PBE0, 6 runs (115 atoms): 325 to 509 s each on 16 vCPUs (AMD EPYC, Intel Xeon).", "melt and quench of the insulator on the channel with PET-MAD, 10 runs (250 atoms): 1,013 to 1,496 s each on 16 vCPUs (AMD EPYC, Intel Xeon).", "r²SCAN relaxation of the stack in our DFT code, 10 runs (250 atoms): 264 to 833 s each on 16 vCPUs (AMD EPYC, Intel Xeon)."]}